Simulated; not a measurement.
{"formula": "Ca5Ge4", "space_group": "C2/m", "property": "orbital make-up of the electronic states", "method": {"name": "r²SCAN, with Löwdin's projections of the states", "program": "our DFT code", "known_error": "In our tests on 61 crystals, our DFT code and VASP agreed within 0.05 eV on a centre and 1 point on a share nine times in ten, but another choice of orbitals often changes a share by 10 to 60% of itself, and typically moves a centre by 0.1 eV, or by 0.3 for an early metal's d and 0.7 for a metal's p."}, "notes": ["Our DFT code projects the states on free atoms' orbitals, made orthogonal by Löwdin's method, and our own script averages over energy, so counts and shares are approximate.", "A shell's centre is the mean energy of the middle 80% of its filled states, over all its element's atoms, and its marks are the means around their 10% and 90% points. Its count includes its share of the bonds, so a formally empty shell has one too.", "Energies are from the Fermi level, and states are counted down to −17 eV. A shell may have gaps between its marks, so its centre is a mean and needn't be a level. Weight in a distant band can pull a mark far out, and the centre too.", "Densities of states are of both spins, and are converged to about 5%, except beside narrow peaks and in dips. Those at the Fermi level are averaged over about 0.1 eV, so beside a steep edge they take in its tail.", "The rest of the states lies in shells that aren't named, such as most elements' outer s, or in no orbital, as between the atoms. Most metals' empty p shells aren't projected on, so their neighbours' counts and shares take in part of that weight.", "The empty d shell of Ca is projected on for the shares, and not for the counts.", "The d shell of Ca is wide enough to take in part of the neighbours' states, so its weight at the Fermi level can be too high."], "structure": {"cell": {"a": 10.749, "b": 4.591, "c": 10.063, "beta": 111.37}, "sites": [["Ca", "2a", 0, 0, 0], ["Ca", "4i", 0.0989, 0, 0.3946], ["Ca", "4i", 0.241, 0, 0.8228], ["Ge", "4i", 0.3867, 0, 0.3901], ["Ge", "4i", 0.4519, 0, 0.1676]], "relaxed_in": "r²SCAN", "starting_structure": "a calculated one from the Alexandria database"}, "values": {"filled_shells": {"Ge 4s": {"electrons_per_atom": 1.6, "centre_eV": -8.46, "lower_mark_eV": -10.5, "upper_mark_eV": -5.2}, "Ge 4p": {"electrons_per_atom": 3.8, "centre_eV": -2.32, "lower_mark_eV": -5.0, "upper_mark_eV": -1.0}}, "states_at_the_fermi_level_per_eV_per_atom": 0.27, "mean_states_per_eV_per_atom_in_ranges_from_the_fermi_level": {"−1.5 to 0 eV": 0.36, "−0.3 to 0 eV": 0.17, "0 to 0.3 eV": 0.46, "0 to 1.5 eV": 0.58}, "shares_at_the_fermi_level_percent": {"Ca 3d": 53, "Ge 4p": 30, "Ge 4s": 3, "the rest": 14}, "states_at_the_fermi_level_per_eV_per_atom_of_its_element": {"Ca 3d": 0.26, "Ge 4s": 0.019, "Ge 4p": 0.18}}, "ground_state": {"method": "r²SCAN", "program": "our DFT code", "energy_above_hull_meV_per_atom": 30, "magnetic_order": "none"}, "notes_on_the_results": {"notes": ["Within 1.5 eV of the Fermi level the density of states, per eV and atom and averaged over about 0.1 eV, is highest (0.78) at +0.60 eV. It stays above half of that from +0.08 to +1.13 eV. Within 1.5 eV of the Fermi level it is lowest (0.12) at −0.30 eV."]}, "run_times": {"this_property": ["Our DFT code, r²SCAN single point with density of states, 2 runs (9 atoms, 9×9×9 k-mesh, 16×16×16 k-mesh for the density of states): 89 to 93 s each on 16 vCPUs (AMD EPYC).", "Of these, the runs added for the analysis of the shells (methods run: r²SCAN) used 25 vCPU-minutes.", "Of these, the runs added for the analysis of the Fermi level (methods run: r²SCAN) used 24 vCPU-minutes.", "A calculation may also rest on runs that weren't added for it."]}}